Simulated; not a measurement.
{"step": "SiH3* → SiH2* + H*", "face": "tetragonal MoSi₂(110)", "about": "Part of a network of reactions for the thermal atomic layer deposition of MoSi2 on itself. The slab was cut from the crystal at rev-vdW-DF2's lattice (a = 3.215, c = 7.867 Å), and is 6.8 Å thick, with its lowest 50% of atoms held and Mo and Si outermost. In rev-vdW-DF2 its surface energy is 8% above that of the lowest face that was tried, (112), at chemical potentials midway between those of the film's equilibria with its two neighbouring solids. In rev-vdW-DF2's tests of this slab with Cl, CO and an adatom, a finer k-mesh than the energies' moved an energy of adsorption by up to 0.005 eV (0.2%), a wider cell (where the site was the same) by 0.007 eV (0.3%), and more held layers by 0.04 eV (2.1%), where the percentages are of those energies' mean size. The film is taken to be this form of the crystal, though it may grow in another, or be amorphous.", "method": "Plane-wave PAW DFT in our DFT code. rev-vdW-DF2 made the structures and vibrations, from starts that learned potentials proposed, and r²SCAN+rVV10, optB88-vdW and RPBE are single points on those structures. optB88-vdW is close kin to rev-vdW-DF2, so their agreement shows little, and RPBE has no dispersion, so it binds large fragments too weakly. A star marks what is adsorbed. Each fragment is alone in its cell on a clean face, where a film that grows is crowded and rough. Energies are electronic, with no zero-point energy unless they say so. The slab is Mo28Si56, with its lowest 42 atoms held, in a cell of 1.25 nm² by 22.5 Å, with a dipole correction. Its k-mesh is 2×2 shifted for structures and 3×3 for energies, which are extrapolated from a Gaussian smearing of 0.2 eV. Each energy had a search for lower electronic states. rev-vdW-DF2's also tested for a magnet, and the other methods have spin only where it found one. Wavenumbers are with the slab held still, so by the reduced mass the stretch of a bond to one of its atoms is too low, by up to about half where that atom is much the lighter. Reactants and products are each at their lowest found, and apart, from runs that aren't among those timed here. Atoms count as bonded within 1.22 times the sum of their covalent radii plus 0.1 Å, and hollows of different stacking aren't told apart.", "search": "The learned potential PET-MAD began 18 scans and 40 guesses with the bonds half made, and refined the lowest, which it also tried at 24 other places. Another learned potential climbed from 32 copies of the lowest tops. DFT tried 3 of the lowest paths, and a lower one may exist. Moves between sites and conformers are taken to be faster than the step. One calculator jumped between all these structures, which is the likely cause of any warning on its trajectory's energy.", "known_errors": ["Against 15 barriers of small molecules on Ru, Rh, Ir and NiAl, derived from measurements (three are those of functionals that match molecular beams, one of them RPBE), the mean absolute error was 0.41 eV (46% of the mean size) in rev-vdW-DF2, 0.50 (55%) in r²SCAN+rVV10, 0.35 (39%) in optB88-vdW and 0.16 (18%) in RPBE. On average rev-vdW-DF2 put the 7 from the gas 0.56 eV (77%) too low, the 5 splittings on the surface 0.29 eV (31%) too low and the 3 recombinations 0.28 eV (22%) too high. In rev-vdW-DF2, 29 differences between them of over 0.2 eV (0.87 on average) were 58% off, and 86% had the right sign. So rev-vdW-DF2 missed our pass mark (0.2 eV and 25%, with differences under 50% off and 85% right in sign). RPBE met it. Trends between faces are barely tested. No measured case had a halogen, a precursor or a large ligand, or was on Mo or a silicide.", "A random 162 steps were searched again on PET-MAD alone, about three times as hard and from another seed. In rev-vdW-DF2 its top was over 0.1 eV lower (about 14% of a typical barrier) in 24, and that much higher in 11. Only 10 of the lower ones were converged saddles that lead to the products, and those were at most 0.5 eV lower.", "As a test of the program alone, VASP made r²SCAN+rVV10 single points on the same structures for 1099 steps of smaller fragments without spin. Its barriers differed from our DFT code's by a mean 0.004 eV (0.6% of their mean size), and by at most 0.03."], "outcome": "The top is a saddle that was converged on DFT's forces, with a negative curvature along its mode. DFT relaxations from its two sides gave the structures before and after it. Those could stop at 0.05 eV/Å, so either may be a shelf and no true minimum.", "top_above_the_reactants_eV": {"rev-vdW-DF2": 0.22, "r²SCAN+rVV10": 0.22, "optB88-vdW": 0.26, "RPBE": 0.23, "range": "0.04 eV, 17% of their mean size (0.04 eV without RPBE)"}, "reaction_energy_eV": {"rev-vdW-DF2": -0.27, "r²SCAN+rVV10": -0.34, "optB88-vdW": -0.21, "RPBE": -0.18, "range": "0.16 eV, 64% of their mean size (0.13 eV without RPBE)", "signs": "agree"}, "rates": {"about": "By transition-state theory, at kT/h over the highest in free energy of the top and the two sides, with no tunnelling, diffusion or count of equivalent paths. Where two fragments meet, a constant is per site, and is to be multiplied by both coverages. The adsorbate's atoms vibrate harmonically on a rigid slab, with imaginary modes and those under 50 cm⁻¹ raised to that, which understates the entropy of what is loosely bound.", "°C": [200, 300, 400], "forward": {"rev-vdW-DF2_zero_point_change_to_the_top_eV": -0.07, "rev-vdW-DF2_prefactor_over_the_top_at_300_°C_per_s": "1.2e+13", "log10_rate_constant_per_s": {"rev-vdW-DF2": [11.5, 11.8, 12.1], "r²SCAN+rVV10": [11.4, 11.8, 12.0], "optB88-vdW": [11.0, 11.4, 11.7], "RPBE": [11.3, 11.7, 12.0], "range": [0.5, 0.4, 0.4], "range_without_RPBE": [0.5, 0.4, 0.4]}}, "backward": {"rev-vdW-DF2_zero_point_change_to_the_top_eV": 0.01, "rev-vdW-DF2_prefactor_over_the_top_at_300_°C_per_s": "1.1e+13", "log10_rate_constant_per_s": {"rev-vdW-DF2": [7.7, 8.6, 9.3], "r²SCAN+rVV10": [6.8, 7.9, 8.7], "optB88-vdW": [7.9, 8.8, 9.4], "RPBE": [8.5, 9.3, 9.9], "range": [1.7, 1.4, 1.2], "range_without_RPBE": [1.1, 0.9, 0.7]}}}, "in_rev-vdW-DF2": {"apart": {"SiH3*": "Si to 1 Mo and 1 Si; H to 1 Mo", "H*": "H to 1 Mo", "SiH2*": "Si to 1 Mo and 2 Si; H to 1 Mo"}, "along_the_path": {"before": {"eV_against_the_top_on_the_structures_mesh": -0.23, "parting_Si1–H2_Å": 1.69, "bonded": "Si to 1 Mo and 1 Si; H to 1 Mo"}, "top": {"eV_against_the_top_on_the_structures_mesh": 0.0, "parting_Si1–H2_Å": 2.51, "bonded": "Si to 1 Mo and 2 Si; H to 1 Mo"}, "after": {"eV_against_the_top_on_the_structures_mesh": 0.0, "parting_Si1–H2_Å": 2.69, "bonded": "Si to 1 Mo and 2 Si; H to 1 Mo and 1 Si"}}, "at_the_top": {"bonds_to_the_slab_Å": {"Si1–Si(s)": [2.38, 2.79], "Si1–Mo(s)": [2.53], "H2–Mo(s)": [1.77]}, "own_bonds_Å": {"Si1–H3": 1.5, "Si1–H4": 1.5}, "bader_charge_e": -0.36, "bader_charges_e": {"Si1": 1.25, "H2": -0.32, "H3": -0.64, "H4": -0.66}, "work_function_eV": {"clean": 4.45, "with_it": 4.59}, "d_band_centre_of_the_bonded_atoms_when_clean_eV": -0.11, "largest_move_of_a_slab_atom_Å": 0.17, "wavenumbers_cm-1": "174i 99 168 319 392 458 485 525 929 1626 2066 2068", "structure_Å": "Si1 0.00 0.00 2.00; H2 0.39 2.40 1.37; H3 -1.05 0.49 2.96; H4 0.86 -0.95 2.79; Si(s) 1.50 -1.13 -0.07; Si(s) -1.19 -0.76 0.08; Mo(s) 0.61 1.36 -0.05"}}, "run_times": ["a search for a fragment's poses with the learned potential PET-MAD (88 atoms): 172 s on 16 vCPUs (Intel Xeon).", "a search for a step's saddles with the learned potential PET-MAD (88 atoms): 376 s on 16 vCPUs (AMD EPYC).", "rev-vdW-DF2 search for a saddle and its ends in our DFT code, with the learned potential PET-MAD choosing the steps, 2 runs (88 atoms): 257 to 713 s each on 16 vCPUs (AMD EPYC, Intel Xeon).", "rev-vdW-DF2 relaxation of a slab in our DFT code (84 atoms): 23 s on 16 vCPUs (AMD EPYC).", "rev-vdW-DF2 single point on a slab in our DFT code, with a search for lower electronic states, 3 runs (84 to 88 atoms): 35 to 324 s each on 16 vCPUs (AMD EPYC, Intel Xeon).", "r²SCAN+rVV10 single point on a slab in our DFT code, with a search for lower electronic states, 2 runs (84 to 88 atoms): 168 to 251 s each on 16 vCPUs (Intel Xeon).", "optB88-vdW single point on a slab in our DFT code, with a search for lower electronic states, 2 runs (84 to 88 atoms): 52 to 63 s each on 16 vCPUs (AMD EPYC, Intel Xeon).", "RPBE single point on a slab in our DFT code, with a search for lower electronic states, 2 runs (84 to 88 atoms): 39 to 101 s each on 16 vCPUs (Intel Xeon).", "searches for saddles and their ends with a learned potential, and not DFT (88 atoms): 16 s on one shared H100.", "rev-vdW-DF2 force constants of an adsorbate by finite differences in our DFT code (88 atoms): 259 s on 16 vCPUs (AMD EPYC)."]}